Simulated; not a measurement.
{"formula": "CoTiNbO6", "space_group": "P4_2nm", "property": "Bader charges", "method": {"name": "r²SCAN+U (U = 2.3 eV on Co and 1.4 eV on Ti), with Bader's analysis of the density", "program": "our DFT code", "known_error": "In our tests on over 100 crystals, our DFT code's and VASP's mean charges of an element differed by 0.01 e in the median, and by about 0.3 e at most, in perchlorates, where our DFT code's match a calculation with all the electrons."}, "notes": ["A Bader charge is not an oxidation state: in a salt it's usually smaller, and in an alloy it also counts how the atoms share the space.", "Our own script averages the atoms' charges, and gives any maximum of the density on a bond between two like atoms of a non-metal or metalloid to those atoms.", "The remaining notes are on the crystal's structure and ground state.", "In a compound of low-spin Fe, Co or Ni without moments, the gap in r²SCAN+U can be too wide as well as too narrow."], "values": {"mean_charges_e": {"Co": 1.59, "Ti": 2.41, "Nb": 2.91, "O": -1.15}, "mean_basin_volumes_Å3": {"Co": 7.3, "Ti": 6.8, "Nb": 8.8, "O": 11.7}}, "structure": {"cell": {"a": 4.577, "c": 8.878}, "sites": [["Co", "2a", 0, 0, 0], ["Ti", "2a", 0, 0, 0.3297], ["Nb", "2a", 0, 0, 0.666], ["O", "4c", 0.1908, 0.1908, 0.1644], ["O", "4c", 0.1956, 0.1956, 0.8374], ["O", "4c", 0.2013, 0.2013, 0.5009]], "relaxed_in": "r²SCAN+U (U = 2.3 eV on Co and 1.4 eV on Ti)", "starting_structure": "a calculated one from the Alexandria database"}, "ground_state": {"method": "r²SCAN+U", "program": "our DFT code", "energy_above_hull_meV_per_atom": 57, "magnetic_order": "none"}, "run_times": {"this_property": ["Our DFT code, r²SCAN+U single point with Bader charges (18 atoms, 192 k-points): 75 s on 4 vCPUs (Intel Xeon)."]}}